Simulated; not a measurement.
{"formula": "Mg6CoMnO8", "space_group": "P4/mmm", "property": "lattice thermal conductivity", "of": {"temperature_K": 600}, "method": {"name": "the phonons' Boltzmann equation with three-phonon, four-phonon and isotope scattering but none by spins, and wave-like tunnelling between branches, on forces from r²SCAN+U", "program": "The DFT code, phono3py 4.13 and FourPhonon 1.3, with our own scripts for the force constants", "known_error": "In our test of r²SCAN near 300 K on 44 crystals that are bonded in three dimensions, it lay typically 13% above single crystals' measured values and 50% above polycrystals', and one in ten was off by a factor of 2. None of those was a metal or a magnet, or held hydrogen."}, "notes": ["The conductivity is a mean over directions, for the perfect lattice as it is at 0 K, whether or not that survives to this temperature.", "The force constants were fitted to the forces in 34 randomly displaced supercells, with Born charges found by perturbation theory with PBEsol+U, on the crystal as relaxed in that, with a U of 3.32 eV on Co and 3.9 eV on Mn.", "The strongest bonds set the cubic forces' share, which says little of a loosely held atom.", "The carriers' medians are weighted by the heat that each mode carries, and that of the free path needn't be the product of the other two. These medians follow whichever modes still carry the heat, so more scattering can raise them.", "Branches are counted from the lowest at each wavevector.", "The phonons' mesh has 405 wavevectors, and a listed mode's share of the heat is that of all its equivalent wavevectors together. The modes nearest Γ also stand for the longer waves that the mesh misses, so their shares, and those of the lowest frequencies, depend on the mesh.", "Tunnelling between branches is in the conductivity, and is left out of the shares of the heat and of the medians.", "This cell is nearly made up of copies of a smaller one, whose branches it folds together, so tunnelling's share isn't settled. In our test, on structures that a learned potential relaxed and with its forces, practically pure MgO, Si and AlN in cells of 16 to 64 atoms got 11 to 25% less conductivity than in their own cells, and up to 22% of it counted as tunnelling, against under 1%.", "The crystal is taken as perfectly ordered, and any mixing of its elements on one kind of site, as in a solid solution, would usually lower the conductivity, and greatly if their masses differ widely.", "An element's sites are numbered in the order in which the structure lists them.", "The heat capacity and the diffusivity too are the vibrations' alone.", "Wavevectors q are in the reciprocal axes of the conventional cell.", "The remaining notes are on the crystal's structure and ground state.", "In our tests on oxides, the gap in r²SCAN with a U missed measured ones by 0.5 eV on average, and was about as often too wide as too narrow.", "r²SCAN+U can choose the wrong magnetic order, or give one to a crystal that really has none."], "caution": "The crystal's structure or ground state is in some doubt; see the notes after the results.", "structure": {"cell": {"a": 4.25, "c": 8.493}, "sites": [["Mg", "1a", 0, 0, 0], ["Mg", "1b", 0, 0, 0.5], ["Mg", "4i", 0, 0.5, 0.2472], ["Co", "1c", 0.5, 0.5, 0], ["Mn", "1d", 0.5, 0.5, 0.5], ["O", "2e", 0, 0.5, 0.5], ["O", "2f", 0, 0.5, 0], ["O", "2g", 0, 0, 0.2499], ["O", "2h", 0.5, 0.5, 0.2449]], "relaxed_in": "r²SCAN+U (U = 2.3 eV on Co and 1.7 eV on Mn)", "starting_structure": "a calculated one from the Materials Project"}, "values": {"conductivity_W_per_m_K": 12, "conductivity_by_axis_W_per_m_K": {"a": 12, "b": 12, "c": 12}, "isotopically_pure_conductivity_W_per_m_K": 12, "conductivity_in_100_nm_grains_W_per_m_K": 7.2, "conductivity_by_axis_within_one_100_nm_grain_W_per_m_K": {"a": 7.3, "b": 7.3, "c": 6.9}, "frequency_below_which_heat_is_carried_in_100_nm_grains_cm-1": {"50%": 142, "90%": 361}, "percent_of_heat_by_the_lowest_three_branches_in_100_nm_grains": 55, "lattice_thermal_diffusivity_mm2_per_s": 2.9, "isochoric_heat_capacity_MJ_per_m3_K": 4.03, "heat_carriers": {"median_free_path_nm": 49, "median_speed_km_per_s": 5.1, "median_lifetime_ps": 10, "percent_of_heat_capacity_that_carries_half_the_heat": 0.33}, "frequency_below_which_heat_is_carried_cm-1": {"50%": 96, "90%": 311}, "percent_of_heat_by_frequency_cm-1": {"0 to 50": 27, "50 to 100": 24, "100 to 150": 20, "150 to 200": 8, "200 to 250": 4, "250 to 300": 6, "300 to 350": 5, "350 to 400": 3, "over 400": 4}, "percent_of_heat_by_branch": {"1": 21, "2": 42, "3": 10, "4": 4, "5": 3, "6": 1, "7 to 48": 20}, "modes_that_carry_the_most_heat": [{"branch": 2, "at": "q = (1/9, 0, 1/5)", "equivalent_wavevectors": 8, "frequency_cm-1": 65, "speed_km_per_s": 5.4, "lifetime_ps": 39, "percent_of_heat": 8.9}, {"branch": 2, "at": "q = (1/9, 0, 0)", "equivalent_wavevectors": 4, "frequency_cm-1": 49, "speed_km_per_s": 5.4, "lifetime_ps": 62, "percent_of_heat": 8.8}, {"branch": 1, "at": "q = (1/9, 0, 0)", "equivalent_wavevectors": 4, "frequency_cm-1": 49, "speed_km_per_s": 5.4, "lifetime_ps": 62, "percent_of_heat": 8.8}, {"branch": 1, "at": "q = (0, 0, 1/5)", "equivalent_wavevectors": 2, "frequency_cm-1": 43, "speed_km_per_s": 5.3, "lifetime_ps": 81, "percent_of_heat": 4.8}, {"branch": 2, "at": "q = (0, 0, 1/5)", "equivalent_wavevectors": 2, "frequency_cm-1": 43, "speed_km_per_s": 5.3, "lifetime_ps": 81, "percent_of_heat": 4.8}, {"branch": 2, "at": "q = (1/9, 1/9, 0)", "equivalent_wavevectors": 4, "frequency_cm-1": 69, "speed_km_per_s": 5.4, "lifetime_ps": 29, "percent_of_heat": 3.5}, {"branch": 2, "at": "q = (1/9, 0, 2/5)", "equivalent_wavevectors": 8, "frequency_cm-1": 96, "speed_km_per_s": 5.0, "lifetime_ps": 17, "percent_of_heat": 2.5}, {"branch": 3, "at": "q = (1/9, 0, 1/5)", "equivalent_wavevectors": 8, "frequency_cm-1": 102, "speed_km_per_s": 8.3, "lifetime_ps": 4.7, "percent_of_heat": 2.5}], "heat_capacity_weighted_anharmonic_linewidth_percent_of_frequency": 3.0, "that_linewidth_without_four_phonon_scattering_percent": 2.0, "cubic_forces_at_classical_thermal_displacements_percent_of_harmonic": 20, "four_phonon_percent_of_heat_carrying_phonons_scattering": 11, "tunnelling_percent_of_conductivity": null}, "ground_state": {"method": "r²SCAN+U", "program": "dft", "energy_above_hull_meV_per_atom": 16, "magnetic_order": "antiferromagnetic"}, "notes_on_the_results": {"notes": ["The forces are those of the antiferromagnetic state that was calculated, at 0 K. Its spins or orbitals then have less symmetry than the crystal, so the fit averages the force constants over their domains, and misses the harmonic forces by 2.1%. Heat that the spins carry is left out, and so is their scattering of phonons. That scattering would lower the lattice's part, above all where the spins are disordered. In our test at 300 K, MnF₂, MnO and MnTe, and NiO and Fe₂O₃ with a U, came out at 0.7 to 1.4 times their measured conductivities, but Cr₂O₃ at 3.4 times.", "The conductivity would be 17% higher without four-phonon scattering, and unchanged in the relaxation-time approximation.", "Our own correction for the longest sound waves, which phono3py's mesh samples poorly, gives 17% of the conductivity.", "The grains' walls are taken to scatter every phonon. The conductivity in grains includes 1.0 W/(m K) of tunnelling, which was calculated again with the walls' scattering added to the modes' widths. The values by axis within one grain include tunnelling.", "Tunnelling isn't calculated again for the mean values without four-phonon scattering and with one isotope of each element, but is held at 1.0 W/(m K).", "By the fitted force constants, the lowest optical mode at Γ is 161 cm⁻¹, moving the atoms mostly perpendicular to c, with 40% of its kinetic energy on Mn, 34% on Co, 14% on O and 12% on Mg; and the lowest mode of the waves that double the cell, at Z, is 100 cm⁻¹, moving the atoms mostly perpendicular to c, with 39% of its kinetic energy on Co, 33% on Mg (22% on Mg3 and 11% on Mg1) and 28% on O (14% on O2). A mode can be low because its atoms are heavy, so these shares needn't show which atom is held most loosely.", "A separate calculation of its harmonic spectrum, by frozen waves, found no imaginary mode at its own wavevectors.", "The remaining notes are on the crystal's structure and ground state.", "The lowest calculated mixture of competing phases rests on the fitted energy of Co, with which that metal's compounds are usually off by 0.1 eV for each of its atoms, and seldom by over 0.3. Alloys and other metal-rich compounds of Co are left out in r²SCAN+U, and one of them might lower the mixture."]}, "run_times": {"this_property": ["Drawing of randomly displaced supercells: 4 s on 4 vCPUs (AMD EPYC).", "r²SCAN+U single point, 38 runs (spin-polarised): from 33 s (128 atoms, 2 k-points) to 8.5 min (160 atoms, 6 k-points) on 16 vCPUs (AMD EPYC), summing to 88 min.", "PBEsol+U single point, 2 runs (32 atoms, 36 k-points, spin-polarised): 39 to 41 s each on 4 vCPUs (AMD EPYC).", "PBEsol+U search for the lowest filling of the orbitals (32 atoms, 8 k-points, spin-polarised, light settings): 3.2 min on 4 vCPUs (AMD EPYC).", "PBEsol+U relaxation, 2 runs (32 atoms, spin-polarised): 19 s (108 k-points, 2 steps) and 34 s (36 k-points, 6 steps) on 16 vCPUs.", "PBEsol+U single point with band energies, 2 runs (32 atoms, 108 k-points, spin-polarised): 24 s (bands at 31 k-points) and 30 s (bands at 96 k-points) on 16 vCPUs (AMD EPYC).", "PBEsol+U DFPT permittivity and Born charges with their ground state (32 atoms, 60 k-points, further k-points of its own for the field's response, spin-polarised): 3.5 min on 16 vCPUs (AMD EPYC).", "phono3py and FourPhonon, phonon Boltzmann transport with three-phonon scattering and randomly sampled four-phonon processes, after a fit of force constants to given forces (16 atoms, 405 three-phonon q-points): 1.9 min on 16 vCPUs (AMD EPYC).", "Together these used 26 vCPU-hours."]}}